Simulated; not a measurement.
{"property": "adsorption energy", "adsorbate": "WOF4", "adsorbate_name": "tetrafluorooxotungsten", "adsorbate_formula": "F4OW", "surface": "α-cristobalite SiO₂(101) with 4.9 single silanols per nm²", "series": ["Adsorption of compounds of W on α-cristobalite SiO₂(101) with 4.9 single silanols per nm², changing the ligands", "Adsorption of WOF4 on the metals, nitrides and oxides that meet in selective deposition, changing the surface"], "definition": "The energy of the slab with one adsorbate, less those of the relaxed clean slab and the free adsorbate, so that a negative one means binding. It has no zero-point, thermal or spin–orbit term.", "method": "Plane-wave PAW DFT, with a dipole correction and Gaussian smearing of 0.01 eV, extrapolated to none. r²SCAN+rVV10 relaxed the slabs at a cutoff of 570 eV with the Γ point. rev-vdW-DF2, RPBE-D3, HSE06-D3 and ωB97M-V are self-consistent single points on those structures, at 510 eV (570 for ωB97M-V). D3 is the dftd3 library's, with zero damping for RPBE and Becke–Johnson damping for HSE06. The free adsorbate is in a box, at Γ. The DFT code's cutoffs are the middle of a smooth edge, and its single points have its search for lower electronic states. The slab's runs have no spin, and that with the adsorbate was tested for a magnetic state.", "slab": "The slab was cut from the bulk crystal, with two sheets of tetrahedra. Its lowest layers are held at the bulk's places, and their cut bonds are capped with H. Its top was annealed with the learned potential PET-MAD-S 1.6, and r²SCAN+rVV10 then chose among several forms. Its cell has 64 O, 32 Si and 16 H, and one adsorbate on one side, which is 0.61 per nm².", "search": "The learned potential PET-MAD with D3 and another learned potential proposed poses from 208 starts and 48 further moves. DFT took a few steps in 10 trials, and went on to relax 5. The search was for the whole molecule, and didn't look for its reactions, whose products may lie much lower. Starts were put in contact, so a barrier may lie between the gas and a structure here.", "known_errors": "Against 14 measured energies of small molecules on hydroxylated silica, r²SCAN+rVV10 failed our check. It missed them by 0.51 eV on average (95% of their mean), mostly binding too strongly, and changes between like cases by 0.30 eV (326%). The other methods' errors in the energies were 83% in rev-vdW-DF2, 78% in RPBE-D3, 101% in HSE06-D3 and 93% in ωB97M-V. All but one of those cases set a powder against the best site of a small patch of glass, which has deep hollows and strained Si. They leave out additions across a Si–O bond, by a rule made after the first results. On quartz, the one crystal, r²SCAN+rVV10's error was 5%. None of those adsorbates had F or W. In 76 adsorptions of molecules on silicon and, less often, its oxide and nitride, mostly weak ones, the mean differences from our values corrected to CCSD(T) were 8% (0.05 eV) for r²SCAN+rVV10, 10% for rev-vdW-DF2, 12% for ωB97M-V, 15% for RPBE-D3 and 17% for HSE06-D3. In 70 random cases, two searches that were at least as thorough as this one differed by over 0.05 eV in five (by up to 1.2 eV, or about 50%), and in a sixth only one of them found a minimum with the molecule whole. So a lower structure is missed in a few per cent or more. In 25 cases, 1.3 to 2 times the area moved the energy by 0.02 eV on average (1%), and 0.19 at most. In 27 cases on nine crystalline faces, a slab half as thick again moved it by 0.01 eV on average (1%) and 0.08 at most, but on rutile TiO₂(110) the thickness moved it by up to 0.3 eV (12%).", "adsorption_energy_eV": {"r²SCAN+rVV10": -1.1, "rev-vdW-DF2": -0.9, "RPBE-D3": -0.81, "HSE06-D3": -1.09, "ωB97M-V": -1.09}, "agreement": "The 5 functionals agree on the sign. They span 0.29 eV, or 26% of r²SCAN+rVV10's value.", "log10_of_the_desorption_rate_per_s": {"about": "Only an estimate, which takes the binding energy for the barrier. Its prefactor of 1e16 per second is assumed, and could be off by two or three powers of ten. Each 0.1 eV of error in the energy is about another, and r²SCAN+rVV10 mostly binds too strongly, so the true rate is probably higher, and may lie outside the range. A reaction may come first.", "150 °C": {"r²SCAN+rVV10": 3, "range_over_the_functionals": [3, 6]}, "300 °C": {"r²SCAN+rVV10": 6, "range_over_the_functionals": [6, 9]}}, "in_r²SCAN+rVV10": {"geometry": {"about": "A bond here is a distance within 0.4 Å of the sum of two covalent radii, or 0.3 Å with H.", "binding": "Its W is bonded to 1 O of the surface. It accepts 2 hydrogen bonds.", "bonds_to_the_surface": {"adsorbate W (which had bonds to 4 F and 1 O) to surface O (which had bonds to 1 H and 1 Si)": {"ang": [2.34], "bond_index_ICOBI": [0.19]}}, "hydrogen_bonds_ang": [{"surface O–H···F": 1.88}, {"surface O–H···F": 2.01}], "height_of_its_lowest_F_over_the_outermost_O_ang": 1.2, "its_most_changed_bonds_free_and_adsorbed_ang": {"W–F": [[1.848, 1.884], [1.848, 1.878], [1.848, 1.851], [1.847, 1.846]], "W–O": [[1.675, 1.678]]}, "largest_move_in_the_slab_but_for_H_ang": {"O": 0.26}, "shortest_distance_to_its_periodic_images_ang": 10.14}, "parts_of_the_energy_eV": {"straining_the_slab": 0.17, "straining_the_adsorbate": 0.18, "joining_the_two_in_those_shapes": -1.45}, "rVV10's_term_within_the_whole_eV": -0.21, "bader_charges_e": {"net_on_the_adsorbate's_atoms": -0.06, "at_its_closest_bonds_before_and_after": {"adsorbate W (which had bonds to 4 F and 1 O)": [3.23, 3.27], "surface O (which had bonds to 1 H and 1 Si)": [-1.45, -1.45]}}, "dipole_of_the_free_adsorbate_debye": 0.43, "shift_of_the_vacuum_level_on_adsorption_eV": 0.28, "vibrations": {"about": "Harmonic and unscaled. The slab is fixed but for atoms bonded to the adsorbate (unless 6.5 or more times as heavy as their partner), so some modes are partly the slab's. The zero-point change is with all of it fixed. The adsorbed list has only modes with over 12% of their kinetic energy on the adsorbate, so it may lack the W–O stretching against the surface, in which mostly the slab's lighter atom moves. Modes against the surface are rough, and those under 100 cm⁻¹ aren't listed.", "free_per_cm": [1076, 735, 701, 700, 649, 337, 298, 297, 244, 236, 235, 103], "adsorbed_per_cm": [1068, 721, 684, 678, 647, 603, 315, 311, 307, 280, 260, 221, 200, 180, 117], "change_of_zero_point_energy_on_adsorption_eV": 0.02}, "other_relaxed_structures": [{"binding": "Its W is near enough to the surface's O for a long or partial bond. It accepts 1 hydrogen bond.", "closest_bonds": ["adsorbate W (which had bonds to 4 F and 1 O) to surface O (which had bonds to 2 Si), 2.87 Å"], "energy_from_the_same_zero_eV": -0.57}], "structure": {"about": "In Å, from the slab's nearest atom, with z along the outward normal.", "cell_ang": [[12.857, 0.0, 0.0], [-2.052, 12.692, 0.0], [0.0, 0.0, 29.0]], "adsorbate": ["W 2.60 1.10 1.77", "O 2.19 1.49 3.35", "F 3.76 -0.32 2.04", "F 1.27 -0.18 1.38", "F 1.52 2.31 0.82", "F 4.02 2.25 1.48"], "nearest_atoms_of_the_slab": ["H 0.00 0.00 0.00", "H -0.07 3.27 0.06", "O 3.18 0.50 -0.43", "H 3.24 -0.47 -0.51", "O -0.46 0.42 -0.74", "O -0.71 3.88 -0.33", "O 2.04 2.15 -2.15", "O 4.63 2.31 -1.74", "Si 3.38 1.32 -1.86", "H 4.32 -2.70 -0.36", "O 3.46 -2.61 -0.79"]}}, "orbital_levels_from_the_vacuum_eV": {"about": "A thin slab's edges differ from a thick crystal's, and may be those of either face. An empty level within 1.2 eV of the vacuum is left out.", "r²SCAN+rVV10": {"clean_slab_over_the_whole_zone": {"highest_filled": -8.31, "lowest_empty": -1.59}, "free_adsorbate": {"highest_filled": -10.26, "lowest_empty": -4.79}, "with_the_adsorbate_on_the_mesh": {"highest_filled": -8.52, "lowest_empty": -4.69, "shares_of_those_on_the_adsorbate": [0.0, 0.99]}}, "HSE06": {"clean_slab_over_the_whole_zone": {"highest_filled": -9.17, "lowest_empty": -1.4}, "free_adsorbate": {"highest_filled": -11.24, "lowest_empty": -4.45}, "with_the_adsorbate_on_the_mesh": {"highest_filled": -9.42, "lowest_empty": -4.32, "shares_of_those_on_the_adsorbate": [0.0, 0.99]}}}, "runs_below": "They are those on the slab with its adsorbate, and any that ran out of memory. The references' had like inputs, and are left out with their warnings. The first steps were stopped after six on purpose, which the DFT code can call a failure.", "run_times": ["relaxations with a learned potential, and not DFT (118 atoms): 20 s on one shared H100.", "search for poses with the learned potential PET-MAD-S 1.6.0 and D3 (118 atoms): 1,645 s on 16 vCPUs (AMD EPYC).", "r²SCAN+rVV10 first steps from several poses in the DFT code, 3 runs (118 atoms): 176 to 418 s each on 8 vCPUs (AMD EPYC).", "r²SCAN+rVV10 relaxation, 5 runs (118 atoms): 27 to 164 s each on 8 vCPUs (AMD EPYC).", "r²SCAN+rVV10 forces at displaced structures, for vibrations, in the DFT code (118 atoms): 2,493 s on 8 vCPUs (Intel Xeon).", "r²SCAN+rVV10 single point (118 atoms): 321 s on 8 vCPUs (AMD EPYC).", "run in the DFT code that needed more memory, 2 runs: 210 to 224 s each on 8 vCPUs (AMD EPYC).", "r²SCAN+rVV10 single point, 2 runs (118 atoms): 114 to 116 s each on 16 vCPUs (AMD EPYC).", "rev-vdW-DF2 and RPBE single points (118 atoms): 54 s on 8 vCPUs (AMD EPYC).", "HSE06 single point (118 atoms): 20 s on one H200.", "ωB97M-V single point (118 atoms): 23 s on one H200."]}